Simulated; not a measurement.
{"reaction": "CH2I2 → CH2I + I", "what": "Loss of I from diiodomethane as a radical, in the gas", "about": "Each species is calculated as one uncharged molecule in vacuum, in its lowest form found, whatever its form in a real solid, liquid or vapour. Molecules are chosen to fill series, and some have never been made.", "series": ["Loss of I from MH2I2 as a radical, in the gas", "Loss of X from CH2X2 as a radical, in the gas", "Loss of I from CIₙH₄₋ₙ as a radical, in the gas"], "method": {"program": "The DFT code, in Gaussian basis sets, with all electrons and scalar relativity (X2C).", "structures": "Shapes, conformers and spins were searched with the learned potential OrbMol-v2. The lowest few of each spin were then relaxed in PBE0-D3(BJ), which also gave the harmonic vibrations. That used x2c-TZVPPall on C and H, and the energies' basis on other atoms.", "energies": "Single points on those structures, each with a search for lower electronic states, in x2c-TZVPPall (quadruple zeta from K on) with added diffuse functions, and with no counterpoise correction. Open shells are unrestricted, and so is a singlet where that lowers it. Each species has the spin that is lowest in ωB97M-V, which is the main method. ωB97M(2) is a double hybrid.", "CCSD(T)": "On restricted Hartree–Fock orbitals, in x2c-TZVPPall, plus MP2's change on going to x2c-QZVPPall with added diffuse functions. Hf to Hg instead have cc-pwCVTZ-PP and cc-pwCVQZ-PP, with core potentials. The valence is correlated, with any shells just under it, and the rest is frozen. It isn't extrapolated to a complete basis.", "thermal_terms": "An ideal gas at 1 bar, of rigid rotors with PBE0-D3(BJ)'s unscaled harmonic vibrations. The entropy of modes under about 100 cm⁻¹ is damped by Grimme's formula. Only one conformer counts, so entropies and free energies of floppy molecules are rough. All the methods share these terms, and the spin–orbit shift.", "charges_and_bond_orders": "Intrinsic charges and spin populations come from the DFT code's own form of intrinsic atomic orbitals, and bond orders are Wiberg–Mayer indices in similar orbitals.", "spin_orbit_coupling": "Its shift is that of self-consistent two-component PBE0, in a triple-zeta basis with spin–orbit core potentials on heavy atoms. A light degenerate radical has its first-order lowering instead, and a free F, Cl or Br atom has its hydride's shift plus that lowering (an atom's from the DFT code's built-in PBE atom)."}, "check_against_measurements": "On 36 measured main-group bond enthalpies (nearly all to H, halogens or alkyls, and none of them to Ga or In), ωB97M-V is off by a mean of 10 kJ/mol (3.1%), and passes the marks that were set beforehand. Its changes between like molecules are 18% off, and 40 of the 40 clear ones have the right sign. The other methods' mean errors are PBE0-D3(BJ) 4.7% on 39, r²SCAN-D4 5.4% on 39, ωB97M(2) 3.3%, CCSD(T) 3.3% on 38. Cases that the two ωB97M functionals were probably fitted to don't count for those.", "check_of_the_search": "Of 139 random reactions that were searched again, with 2.5 times the effort and other random starts, 0 of 263 species and 2 of 32 saddles came out over 4 kJ/mol lower. The largest fall in a barrier was 41 kJ/mol (13%). The reaction enthalpies moved by a mean of 0.1 kJ/mol (0.04%). That leaves out 1 whose repeat hadn't ended.", "products_less_reactants": {"enthalpy_at_298_K_kJ_per_mol": {"ωB97M-V": 202.4, "PBE0-D3(BJ)": 206.2, "r²SCAN-D4": 191.7, "ωB97M(2)": 214.5, "CCSD(T)": 211.3}, "agreement": "The 5 values agree on its sign. They span 23 kJ/mol, or 11% of ωB97M-V's.", "its_parts_kJ_per_mol": {"ωB97M-V electronic energy": 241.7, "spin–orbit shift": -30.1, "PBE0-D3(BJ) zero-point energy": -14.1, "heating to 298 K": 4.9}, "PBE0-D3(BJ)_entropy_at_298_K_J_per_mol_K": 137, "ωB97M-V_Gibbs_energy_at_1_bar_kJ_per_mol": {"298 K": 161, "500 K": 133, "700 K": 104}, "D3(BJ)_dispersion's_part_of_PBE0's_value_kJ_per_mol": 7.5}, "the_broken_bond_in_PBE0-D3(BJ)": {"ligand": "I", "distances_Å": {"C–I": 2.122}, "bond_order": 1.0, "relaxed_force_constant_N_per_m": 213, "ligand's_intrinsic_charge_e": 0.07, "ligand's_Bader_charge_e": 0.08, "electronic_energy_to_part_the_unrelaxed_fragments_kJ_per_mol": 271, "their_relaxation_afterwards_kJ_per_mol": {"the rest": -25, "the ligand": 0}}, "ceilings_on_the_rate": {"method": "A rough ceiling, as no path was searched: the equilibrium constant, times the rate at which the two products would rejoin if every collision of hard spheres 5 Å across did so, and at most kT/h. A barrier to rejoining, a change of spin or the need to line up makes the real rate lower, perhaps by powers of ten. It's the forward rate alone, in the high-pressure limit, so a small molecule at a reactor's pressure can be far slower, and a surface far faster. The rates aren't checked against measurements, and an error of 10 kJ/mol changes one 8-fold at 300 °C. The methods share their entropies, whose error can be tenfold too, and isn't in the spread.", "200 °C": {"log10_of_the_rate_per_s": {"ωB97M-V": -5.4, "PBE0-D3(BJ)": -5.8, "r²SCAN-D4": -4.2, "ωB97M(2)": -6.8, "CCSD(T)": -6.4}, "spread_across_methods_in_powers_of_ten": 2.5, "in_ωB97M-V": {"set_by": "the products' parting", "ΔH_kJ_per_mol": 204, "log10_of_the_prefactor_of_exp(−ΔH/RT)_per_s": 17.1}}, "300 °C": {"log10_of_the_rate_per_s": {"ωB97M-V": -1.5, "PBE0-D3(BJ)": -1.9, "r²SCAN-D4": -0.5, "ωB97M(2)": -2.6, "CCSD(T)": -2.3}, "spread_across_methods_in_powers_of_ten": 2.1, "in_ωB97M-V": {"set_by": "the products' parting", "ΔH_kJ_per_mol": 204, "log10_of_the_prefactor_of_exp(−ΔH/RT)_per_s": 17.1}}, "400 °C": {"log10_of_the_rate_per_s": {"ωB97M-V": 1.2, "PBE0-D3(BJ)": 0.9, "r²SCAN-D4": 2.1, "ωB97M(2)": 0.3, "CCSD(T)": 0.5}, "spread_across_methods_in_powers_of_ten": 1.8, "in_ωB97M-V": {"set_by": "the products' parting", "ΔH_kJ_per_mol": 205, "log10_of_the_prefactor_of_exp(−ΔH/RT)_per_s": 17.1}}}, "species": [{"species": "CH2I2", "name": "diiodomethane", "formula": "CH2I2", "spin": "singlet", "starts_relaxed": {"by the learned potential": 16, "by DFT, until clearly higher": 3}, "in_PBE0-D3(BJ)": {"bonds_to_the_centre": [{"ligand": "H", "count": 2, "distances_Å": {"C–H": 1.083}, "bond_order": 0.93, "relaxed_force_constant_N_per_m": 557, "ligand's_intrinsic_charge_e": 0.23}, {"ligand": "I", "count": 2, "distances_Å": {"C–I": 2.122}, "bond_order": 1.0, "relaxed_force_constant_N_per_m": 213, "ligand's_intrinsic_charge_e": 0.07}], "angles_degrees": {"H–C–H": [112], "H–C–I": [107, 108], "I–C–I": [115]}, "centre's_charge_e": {"intrinsic": -0.6, "Bader": -0.34}, "dipole_moment_D": 1.16, "highest_filled_level_eV": -7.37, "orbital_gap_eV": 5.45, "zero_point_energy_kJ_per_mol": 71.5, "entropy_at_298_K_J_per_mol_K": 309, "strongest_harmonic_infrared_bands_[cm⁻¹,km/mol]": [[606, 45], [727, 6], [1139, 87], [3237, 7]], "atoms_Å": "C 0.000 0.000 0.000; H 0.790 -0.582 -0.458; H 0.281 1.041 0.106; I -0.318 -0.778 1.949; I -1.681 -0.078 -1.293"}}, {"species": "CH2I", "name": "dihydridoiodocarbon", "formula": "CH2I", "spin": "doublet", "⟨S²⟩_in_ωB97M-V": 0.756, "starts_relaxed": {"by the learned potential": 16, "by DFT, until clearly higher": 3}, "in_PBE0-D3(BJ)": {"bonds_to_the_centre": [{"ligand": "H", "count": 2, "distances_Å": {"C–H": 1.078}, "bond_order": 0.94, "relaxed_force_constant_N_per_m": 581, "ligand's_intrinsic_charge_e": 0.21}, {"ligand": "I", "count": 1, "distances_Å": {"C–I": 2.028}, "bond_order": 1.24, "relaxed_force_constant_N_per_m": 294, "ligand's_intrinsic_charge_e": 0.18}], "angles_degrees": {"H–C–H": [123], "H–C–I": [118]}, "centre's_charge_e": {"intrinsic": -0.6, "Bader": -0.33}, "centre's_intrinsic_spin_population": 0.96, "dipole_moment_D": 0.75, "highest_filled_level_eV": -6.23, "orbital_gap_eV": 4.13, "zero_point_energy_kJ_per_mol": 57.4, "entropy_at_298_K_J_per_mol_K": 265, "strongest_harmonic_infrared_bands_[cm⁻¹,km/mol]": [[230, 59], [641, 6], [853, 3], [1355, 22], [3336, 2]], "atoms_Å": "C 0.000 0.000 0.000; H -0.210 -0.973 -0.414; H -0.391 0.915 -0.415; I 1.191 0.115 1.637"}}, {"species": "I", "name": "iodine atom", "formula": "I", "smiles": "[I]", "spin": "doublet", "⟨S²⟩_in_ωB97M-V": 0.753}], "run_times": ["search over shapes, conformers and spins, with the learned potential OrbMol-v2, 2 runs (4 to 5 atoms): 14 to 23 s each on 4 vCPUs (AMD EPYC).", "PBE0-D3(BJ) relaxations and vibrations, in the DFT code, 3 runs (1 to 5 atoms): 6 to 272 s each on 4 vCPUs (AMD EPYC).", "single points in four functionals, with PBE0's charges and bond orders, in the DFT code, 3 runs (1 to 5 atoms): 7 to 80 s each on 4 vCPUs (AMD EPYC).", "PBE0 single points without and with spin–orbit coupling, in the DFT code, 3 runs (1 to 5 atoms): 4 to 17 s each on 4 vCPUs (AMD EPYC).", "CCSD(T) in a triple-zeta basis, and MP2 in a quadruple-zeta one, in the DFT code (5 atoms): 28 s on 8 vCPUs (AMD EPYC).", "CCSD(T) in a triple-zeta basis, and MP2 in a quadruple-zeta one, in the DFT code, 2 runs (1 to 4 atoms): 5 to 22 s each on 4 vCPUs (AMD EPYC).", "PBE0-D3(BJ) single points of the two unrelaxed fragments, in the DFT code (4 atoms): 8 s on 4 vCPUs (AMD EPYC)."]}